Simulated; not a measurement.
{"material": "amorphous Al₆₃Ca₃₇ oxide", "family": "silicate glasses and oxynitrides", "design": {"base": "Al", "second": "Ca", "second_percent": 37, "third": null, "third_percent": 0, "fourth": null, "fourth_percent": 0, "nitrogen": 0}, "nominal_atomic_percent": {"Al": 27.21, "Ca": 15.98, "O": 56.8}, "method": "The learned potential PET-MAD-S 1.6 cooled 6 melts of about 100 atoms (starting temperature 3200 to 3600 K) at 71 to 79 K/ps, with its pressure corrected to DFT's, to 45% of their starting temperature, and then to 300 K in a few ps. r²SCAN+rVV10 then relaxed each glass's atoms and volume at 0 K. Springs kept the hot anions from pairing. So fast a quench leaves more disorder than a real glass has, and the composition may really crystallise or unmix. VASP then calculated the cells in r²SCAN+rVV10 at one k-point, without spin. A cell counts as relaxed if no force is over 0.15 eV/Å. A learned potential proposes how the ions follow a strain or a field, and directions in which it slides are pinned. That can leave one cell's modulus a fifth too high. The moduli are Voigt's averages, an upper bound. Neighbours are counted within 1.32 times the cation's usual distance to its three nearest anions, and their means are over the cations. The mean bond length averages each kind of bond's median. The formation energy is from the elements' crystals and molecules, whose runs had their own cutoff and k-meshes, with no correction. The electrons' responses are plain r²SCAN's. The spectrum is of independent electrons on a finer mesh, with the empty bands raised by HSE06's shift. Tauc's line is fitted where α is 30,000 to 200,000 per cm, and no gap is given where it ends well below the cells' lowest transitions. The index is at 633 nm, from ε∞ in a finite field, with that spectrum's dispersion.", "check_against_measurements": {"summary": "Against measurements on dense films and bulk glasses of oxides and oxynitrides, this method's mean error, and its root-mean-square error in a change, were: density 1% low and 5% (45 cases); Young's modulus 18% low and 21% (29 cases); index 1% high and 3% (34 cases); dielectric constant κ 3% low and 37% (76 cases); Tauc gap 13% low and 23% (31 cases, and 1 with no value). Over amorphous materials of all sorts, they were 1% high and 2% for 50 bond lengths, and 1% high and 13% for 53 coordination numbers. No formation energy or thermal conductivity was compared.", "properties": {"density": {"bar": "met", "least_change_taken_as_resolved": "12%"}, "Young's modulus": {"bar": "missed, with an error in a change of 21% (23% among films), against a bar of 11% and 64% for predicting no change", "least_change_taken_as_resolved": "26%"}, "refractive index": {"bar": "missed, with an error in a change of 4.1% among films, against a bar of 3.5% and 19% for predicting no change", "least_change_taken_as_resolved": "7%"}, "dielectric constant κ": {"bar": "missed, with an error in a change of 37% (45% among films), against a bar of 15% and 90% for predicting no change", "least_change_taken_as_resolved": "57%"}, "Tauc gap": {"bar": "missed, with an error in a change of 23%, against a bar of 9% and 39% for predicting no change", "least_change_taken_as_resolved": "26%"}, "mean bond length": {"bar": "missed, with an error in a change of 2.7% among films, against a bar of 2% and 22% for predicting no change", "least_change_taken_as_resolved": "4%"}, "mean coordination number": {"bar": "missed, with an error in a change of 13% (15% among films), against a bar of 10% and 69% for predicting no change", "least_change_taken_as_resolved": "17%"}}}, "density_g_per_cm3": {"mean": 2.968, "standard_error": 0.032, "cells": 6}, "youngs_modulus_gpa": {"mean": 94.271, "standard_error": 5.532, "cells": 6}, "refractive_index": {"mean": 1.698, "standard_error": 0.009, "cells": 4}, "static_dielectric_constant": {"mean": 9.481, "standard_error": 0.357, "cells": 4}, "tauc_gap_ev": {"mean": 5.407, "standard_error": 0.054, "cells": 4}, "mean_coordination": {"mean": 4.904, "standard_error": 0.083, "cells": 6}, "mean_bond_length_angstrom": {"mean": 2.057, "standard_error": 0.01, "cells": 6}, "formation_energy_ev_per_atom": {"mean": -3.277, "standard_error": 0.006, "cells": 6}, "reuss_lower_bound_on_youngs_modulus_gpa": 83.892, "neighbours": {"Al": {"O": {"number": 4.201, "median_distance_angstrom": 1.771}}, "Ca": {"O": {"number": 6.104, "median_distance_angstrom": 2.393}}, "O": {"Al": {"number": 2.015, "median_distance_angstrom": 1.771}, "Ca": {"number": 1.713, "median_distance_angstrom": 2.393}}}, "spectrum": {"note": "Near and below the gap it includes the defect states that so fast a quench leaves.", "photon_energy_ev": [4.4, 4.9, 5.4, 5.9, 6.4, 6.9, 7.4, 7.9, 8.4], "epsilon_2": [0.0, 0.0, 0.021, 0.1, 0.246, 0.477, 0.771, 1.176, 1.737]}, "notes_on_the_results": {"remarks": ["HSE06's highest filled and lowest empty levels at Γ, which may be a defect's, lie 4.98, 5.01, 5.15, 5.15 eV apart in the cells. It puts the six levels on each side of the gap 1.14 eV further apart, on average, than r²SCAN does.", "Tauc's line is fitted to the cells' mean r²SCAN spectrum of independent electrons, raised by that much, where α is 30,000 to 200,000 cm⁻¹. α first reaches 10,000 cm⁻¹ at 5.70 eV and 100,000 cm⁻¹ at 7.10 eV.", "The cells' own indices are 1.676, 1.708, 1.717, 1.690, and those cells' mean density is 2.994 g/cm³."]}, "run_times": ["melt and quench on the learned potential PET-MAD-S 1.6 (with VASP's single points, to correct its pressure), 6 runs (97 to 102 atoms): 5,630 to 8,192 s each on 4 vCPUs (AMD EPYC, Intel Xeon).", "r²SCAN+rVV10 relaxation in VASP, 6 runs (97 to 102 atoms): 185 to 486 s each on 16 vCPUs (AMD EPYC, Intel Xeon).", "r²SCAN response to a field in VASP, 4 runs (97 to 102 atoms): 1,032 to 1,737 s each on 16 vCPUs (AMD EPYC).", "r²SCAN+rVV10 force constants in VASP, 4 runs (97 to 102 atoms): 427 to 1,226 s each on 16 vCPUs (AMD EPYC, Intel Xeon).", "r²SCAN+rVV10 elastic constants in VASP, 6 runs (97 to 102 atoms): 607 to 1,176 s each on 16 vCPUs (AMD EPYC, Intel Xeon).", "HSE06 levels in VASP, 4 runs (97 to 102 atoms): 119 to 206 s each on 16 vCPUs (AMD EPYC, Intel Xeon).", "r²SCAN optical spectrum in VASP, 4 runs (97 to 102 atoms): 523 to 919 s each on 16 vCPUs (AMD EPYC)."]}